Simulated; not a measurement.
{"formula": "Gd2CCl2", "space_group": "P-3m1", "property": "refractive index and optical absorption", "method": {"name": "r²SCAN+rVV10 by independent particles, moved to HSE06's gap, without excitons, local fields, phonons or spin–orbit coupling", "program": "dft", "known_error": "We have no test on magnets, and in our tests on 54 other crystals with direct gaps over 1.2 eV, it missed the refractive index measured below the gap by 3% on average."}, "notes": ["The onsets share the error of HSE06's gap. In our tests on 150 semiconductors to which it gave 1 to 4 eV, HSE06 missed the measured gap by 0.3 eV on average, and was up to about 1 eV too narrow in ionic ones.", "The remaining notes are on the crystal's structure and ground state.", "r²SCAN+rVV10 can choose the wrong magnetic order, or give one to a crystal that really has none."], "caution": "Some of these results are doubtful; see the notes after them.", "structure": {"cell": {"a": 3.751, "c": 9.214}, "sites": [["Gd", "2d", "1/3", "2/3", 0.1486], ["C", "1a", 0, 0, 0], ["Cl", "2d", "1/3", "2/3", 0.6617]], "relaxed_in": "r²SCAN+rVV10", "starting_structure": "a measured one from the Crystallography Open Database"}, "values": {"refractive_index_at_long_wavelengths": 2.63, "electronic_permittivity": 6.91, "refractive_index_at_589_nm": 2.42, "refractive_index_at_589_nm_by_polarisation": {"across c": 2.39, "along c": 2.62}, "birefringence_at_long_wavelengths": 0.366, "birefringence_at_589_nm": 0.249, "abbe_number": null, "onset_of_direct_absorption_at_1_per_μm_eV": 1.47, "onset_above_band_gap_eV": 0.02, "onset_of_direct_absorption_at_10_per_μm_eV": 1.56, "direct_absorption_at_589_nm_per_μm": 18, "efficiency_of_an_ideal_solar_cell_0.5_μm_thick_by_direct_absorption_percent": 31.7}, "ground_state": {"method": "r²SCAN+rVV10", "program": "dft", "energy_above_hull_meV_per_atom": 13, "magnetic_order": "antiferromagnetic", "kind_of_order_is_decided_in_this_method": false}, "notes_on_the_results": {"notes": ["Every transition is moved up by 0.45 eV, which makes the least direct gap 1.47 eV, as in HSE06. That is also its band gap, to within 0.02 eV.", "The transition across r²SCAN+rVV10's least direct gap is weak: its Kane energy 2|p|²/m is 0.91 eV, as a mean over polarisations (1.4 across c and 0.00 along c). No transition at that point up to 3.0 eV higher has a mean Kane energy of 1 eV. But absorption is strong just above that gap, so the transition across the least direct gap doesn't describe the edge.", "Some polarisation reaches 1 per μm at 1.47 eV, and at 1.67 eV all of them do, a spread of 0.20 eV. By axis, it is first reached at 1.47 eV across c and 1.67 eV along c.", "Up to 8 eV, the mean ε₂, smoothed, has peaks of 6.1 at 1.7 eV, 4.3 at 2.8 eV and 6.3 at 6.8 eV.", "Light of 589 nm lies above the direct gap, so the index there is the real part of a complex one, which we haven't tested and which can change fast with the wavelength. The mean index doesn't rise from 656 nm to 486, where it is 2.61 and 2.50, so it has no Abbe number.", "Sunlight (AM1.5G) offers 30.8 mA/cm² above the band gap of 1.45 eV, of which a film 500 nm thick on a mirror, with no reflection at its front, absorbs 29.9. With only the radiative loss of a perfect absorber with that gap, a film's efficiency would be 31.7%.", "In a magnet one shift for all transitions is crude, and those within an ion's own shell, which colour many such crystals, are missing. Its magnetic order, with its orbitals, has less symmetry than the given structure, and so adds to any difference between polarisations. Domains, or warmth, would average that part out. Local fields would lower the index and the absorption most for light polarised perpendicular to its layers. In our tests on four layered semiconductors, that index less the one within the layers was 0.2 to 0.6 too high, so a large birefringence may be half the real one, and a small one many times too small or of the wrong sign. r²SCAN+rVV10 misplaces the f levels of Gd, so the transitions from or to them are unreliable.", "The order of its spins splits polarisations that the given structure makes alike, so the spread of the onsets is unsure, and the birefringence may owe something to that order.", "The remaining notes are on the crystal's structure and ground state.", "The magnetic order is undecided, since the lowest states are too close to rank with confidence.", "The gap depends on the order: in r²SCAN+rVV10 and on the same k-points, another state, with a net moment of 14.0 μB per formula unit, has a gap that is 0.40 eV narrower.", "At its size, the gap in r²SCAN+rVV10 is typically 20 to 40% too narrow, by our tests, and can be under half the real one."]}, "run_times": {"this_property": ["HSE06 single point with band energies (10 atoms, 36 k-points, bands at 7 k-points, spin-polarised): 45 s on 16 vCPUs (AMD EPYC).", "PBEsol+U single point (10 atoms, 18 k-points, spin-polarised): 9 s on 4 vCPUs (AMD EPYC).", "HSE06 single point (10 atoms, 36 k-points, spin-polarised): 98 s on 16 vCPUs (AMD EPYC).", "r²SCAN+rVV10 single point with independent-particle optics, 2 runs (10 atoms, 200 k-points, spin-polarised): 29 s (1 k-point for the optics, 63 empty bands) and 11 min (91 empty bands) on 16 vCPUs (AMD EPYC).", "Together these used 3.6 vCPU-hours."]}}